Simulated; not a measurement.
{"formula": "ZnAl2O4", "space_group": "Fd-3m", "property": "the optical frequencies, with the atoms that move in each", "method": {"name": "lattice dynamics at Γ, starting from the crystal as relaxed in r²SCAN+D3", "program": "our DFT code", "run_in": "r²SCAN+D3", "as_run": ["Our DFT code calculated the vibrations at Γ by perturbation theory in r²SCAN+D3, for the relaxed crystal."], "in_general": "The harmonic frequencies at the zone centre of the primitive cell are calculated in the ground state's own method and magnetic order, for a metal or an insulator. They leave out the longitudinal shift, anharmonicity and the rest of the zone, so they can't show that a crystal is stable. Against 15 or more crystals' measurements, r²SCAN's and HSE06's highest frequency was typically 2 or 3% off, more if soft. Our DFT code gives the force constants, or VASP the forces on displaced atoms, from which our own scripts take them. The scripts impose the crystal's symmetry and the acoustic sum rule, and find the modes."}, "notes": ["Our DFT code calculated the vibrations at Γ by perturbation theory in r²SCAN+D3, for the relaxed crystal."], "structure": {"origin_choice": 2, "cell": {"a": 8.054}, "sites": [["Zn", "8a", 0.125, 0.125, 0.125], ["Al", "16d", 0.5, 0.5, 0.5], ["O", "32e", 0.2641, 0.2641, 0.2641]], "relaxed_in": "r²SCAN+D3", "starting_structure": "a measured one from the Crystallography Open Database"}, "values": {"lowest_optical_vibration_at_Γ_in_cm⁻¹": 195, "highest_vibration_at_Γ_without_the_longitudinal_shift_in_cm⁻¹": 789}, "notes_on_the_results": {"notes": ["Optical vibrations at Γ in cm⁻¹, each with the element that has the largest share of its kinetic energy: 195 (×3, 94% Zn), 222 (×3, 55% Zn), 258 (×3, 79% Al), 366 (×3, 100% O), 402 (×2, 99% Al), 427 (×2, 100% O), 478 (×3, 79% O), 491 (×3, 62% Al), 515 (×3, 95% O), 554 (×3, 50% O), 610 (×2, 99% O), 666 (×3, 58% O), 667 (×3, 99% O), 677 (100% Al), 778 (100% O), 789 (100% O). In a polar crystal these are the transverse frequencies.", "Each element's frequency in cm⁻¹, if one of its atoms moved in every primitive cell, all in step, with the other atoms held, as a root mean square over sites and directions: Zn 230, Al 460 and O 537. The root mean square of all the frequencies at Γ, with the three acoustic ones as zero, is 482 cm⁻¹."]}, "run_times": {"this_calculation": ["Our DFT code, r²SCAN+D3 DFPT Γ-point phonons with their ground state (14 atoms, 4×4×4 k-mesh): 69 s on 4 vCPUs (AMD EPYC)."]}}